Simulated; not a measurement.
{"title": "Ga in place of Si, by its depth in H-covered Si(001)-2×1, strained by −1.5% in its plane", "sort": "surface segregation", "process": "epitaxy on Si from the vapour, or its doping, pretreatment or contamination", "equation": "Ga (deep) + Si (shallow) → Ga (shallow) + Si (deep)", "surface": "H-covered Si(001)-2×1, strained by −1.5% in its plane: rows of dimers, eight to a cell. Each dangling bond bears H.", "series": [{"series": "surface segregation, as the dopant changes (crystal: Si; face: (001)-2×1; cover: H; strain: strained by −1.5% in its plane)", "what_changes": "the dopant", "here": "Ga"}, {"series": "surface segregation, as the strain changes (dopant: Ga; crystal: Si; face: (001)-2×1; cover: H)", "what_changes": "the strain", "here": "strained by −1.5% in its plane"}, {"series": "surface segregation, as the cover changes (dopant: Ga; crystal: Si; face: (001)-2×1; strain: strained by −1.5% in its plane)", "what_changes": "the cover", "here": "H"}], "method": {"slab": "The slab has 14 atomic layers, and was built, before its strain, at the bulk's r²SCAN+rVV10 lattice constants. Its lowest two layers are held, as is the underside's ending of H. The top's reconstruction and cover were chosen, and weren't tested against others. The dopant was relaxed from the lattice's sites. No other form, such as an interstitial, was searched for. For this record DFT relaxed all but the 64 held atoms of the slab's 272 (GaSi₂₂₃H₄₈), in a periodic cell of 15.14 by 15.14 Å at 90° (2.29 nm²) that is 32.5 Å high. Any DFT that went into making the slab beforehand, as for its lattice constants, was done in our DFT code, another plane-wave PAW code.", "dft": "Plane-wave PAW DFT in VASP 6.6.1, with a cutoff of 500 eV, the single k-point (0.25, 0.25), Gaussian smearing of 0.02 eV and a dipole correction. Each gas is one molecule in a box, at the same cutoff. The PAW datasets are VASP's Ga_d, H_GW and Si, whose projectors are applied in real space on slabs. Structures were converged on r²SCAN+rVV10's own forces, to 0.03 eV/Å unless a doubt says otherwise, by our optimiser, in which a learned potential only chooses the next point. Each energy is then a single point from a fresh start, with its total moment held at a whole number. Where a closed shell on a slab had orbitals that polarise easily, or a narrow gap, a start with opposed moments was tried too, and a triplet if that won, if the gap was narrow or, in r²SCAN+rVV10, if one atom had filled and empty levels close together. A molecule with a small gap was tried at other total moments. Other methods began from r²SCAN+rVV10's moments, and on a slab kept an open shell's total. The lowest state is given, and that search can miss a lower one. The values in HSE06-D3(BJ), rev-vdW-DF2 and RPBE are such single points on r²SCAN+rVV10's structures, and not those methods' own minima or saddles. RPBE has no dispersion term, so can put a state that dispersion binds, as it does a large adsorbed molecule, far too high. Short launches in RPBE start each run, seed its spins, and print the charges of r²SCAN+rVV10's orbitals, which they then hold still. Their energies and forces, of which VASP can warn, aren't used.", "search": "Each slab was relaxed by DFT from the built lattice, with no search for rebuilt forms, so a lower form may exist."}, "known_errors": ["This sort of step missed our check against measurements. Against 6 measured segregation enthalpies on Si(001) and Ge(001), r²SCAN+rVV10 was off by 0.29 eV on average (53% of their mean size), and too low in 4. On the same structures the error was 0.30 eV (53%) in HSE06-D3(BJ), 0.26 eV (47%) in rev-vdW-DF2, 0.28 eV (51%) in RPBE. Of 9 differences over 0.3 eV between those cases, r²SCAN+rVV10 had the right sign in 8, and was off by 0.39 eV (72%) on average. The references are all one laboratory's, from growth that may not have reached equilibrium, and no compound was checked. These checks, and any counts of repeated searches, are from calculations in our DFT code, another code. On our DFT code's structures for 81 cases, VASP's barriers and energies differed from that code's by a mean 0.016 eV in r²SCAN+rVV10 (1.4% of their mean size), by 0.009 eV or less in HSE06-D3(BJ) and RPBE (under 1%), and by 0.031 eV in rev-vdW-DF2 (3%). In the 38 quickest of 64 cases that were repeated whole, r²SCAN+rVV10's values differed by a median 0.013 eV (1%). But three of those searches ended with another path or site, and had values up to fourfold, or 1.5 eV, apart.", "In our DFT code, a finer k-mesh moved barriers and reaction energies by under 0.01 eV on average (under 1%), and by 0.17 eV at most.", "Segregation energies can depend more on the k-mesh than that average, where the dopant gives a carrier. A dopant can also give its carrier to the surface's own states, and its energy then needn't have levelled off by the deep reference's layer. Those tests were in our DFT code.", "Energies are electronic ones, extrapolated to no smearing, with no zero-point, thermal or entropy terms and no spin–orbit coupling. They hold for this slab and coverage, and the slab's size wasn't varied for this case."], "values": [{"quantity": "segregation energy to the top atomic layer", "definition": "The neutral slab's energy with the Ga atom there, less that with it in the ninth atomic layer, so it's negative where the shallower site is favoured. There is one Ga atom to 229 Å² of the face, so neither state is the dilute bulk's. In a covered site the Ga atom starts bonded to that site's H.", "eV": {"r²SCAN+rVV10": 0.08, "HSE06-D3(BJ)": -0.02, "rev-vdW-DF2": 0.02, "RPBE": -0.01}, "agreement": "The slab's 3 methods with dispersion lie on both sides of zero, and span 0.10 eV."}, {"quantity": "segregation energy to the second atomic layer", "definition": "As for the value before, at this site.", "eV": {"r²SCAN+rVV10": 0.07, "HSE06-D3(BJ)": null, "rev-vdW-DF2": 0.04, "RPBE": 0.04}, "agreement": "The slab's 2 methods with dispersion agree on the sign, and span 0.03 eV. RPBE, without dispersion, has the same sign as r²SCAN+rVV10."}, {"quantity": "segregation energy to the third atomic layer (between the dimer rows)", "definition": "As for the value before, at this site.", "eV": {"r²SCAN+rVV10": -0.15, "HSE06-D3(BJ)": -0.19, "rev-vdW-DF2": -0.16, "RPBE": -0.19}, "agreement": "The slab's 3 methods with dispersion agree on the sign, and span 0.04 eV, or 27% of r²SCAN+rVV10's value. RPBE, without dispersion, has the same sign as r²SCAN+rVV10."}, {"quantity": "segregation energy to the third atomic layer (under a dimer row)", "definition": "As for the value before, at this site.", "eV": {"r²SCAN+rVV10": 0.17, "HSE06-D3(BJ)": 0.16, "rev-vdW-DF2": 0.16, "RPBE": 0.16}, "agreement": "The slab's 3 methods with dispersion agree on the sign, and span 0.01 eV, or 6% of r²SCAN+rVV10's value. RPBE, without dispersion, has the same sign as r²SCAN+rVV10."}, {"quantity": "segregation energy to the fourth atomic layer (between the dimer rows)", "definition": "As for the value before, at this site.", "eV": {"r²SCAN+rVV10": -0.08, "HSE06-D3(BJ)": -0.09, "rev-vdW-DF2": -0.09, "RPBE": -0.11}, "agreement": "The slab's 3 methods with dispersion agree on the sign, and span 0.01 eV. RPBE, without dispersion, has the same sign as r²SCAN+rVV10."}, {"quantity": "segregation energy to the fourth atomic layer (under a dimer row)", "definition": "As for the value before, at this site.", "eV": {"r²SCAN+rVV10": 0.18, "HSE06-D3(BJ)": 0.17, "rev-vdW-DF2": 0.16, "RPBE": 0.16}, "agreement": "The slab's 3 methods with dispersion agree on the sign, and span 0.02 eV, or 11% of r²SCAN+rVV10's value. RPBE, without dispersion, has the same sign as r²SCAN+rVV10."}, {"quantity": "segregation energy to the sixth atomic layer", "definition": "As for the value before, at this site.", "eV": {"r²SCAN+rVV10": 0.01, "HSE06-D3(BJ)": 0.01, "rev-vdW-DF2": 0.0, "RPBE": -0.01}, "agreement": "The slab's 3 methods with dispersion span 0.01 eV."}, {"quantity": "segregation energy to the top atomic layer, with that site's H gone to the gas as ½ H₂", "definition": "The energy of the slab with a bare Ga atom in its top layer and of half a H₂ molecule, less that of the wholly covered slab with the Ga atom in the ninth atomic layer.", "eV": {"r²SCAN+rVV10": -0.15, "HSE06-D3(BJ)": -0.43, "rev-vdW-DF2": -0.16, "RPBE": -0.25}, "agreement": "The slab's 3 methods with dispersion agree on the sign, and span 0.28 eV, or 187% of r²SCAN+rVV10's value. RPBE, without dispersion, has the same sign as r²SCAN+rVV10."}], "notes": ["HSE06-D3(BJ) gave no energy for the state “Ga in the second atomic layer”. Its calculation crashed, or ran out of time or memory.", "HSE06-D3(BJ)'s values, and any that build on them, are less sure for the state “Ga in the top atomic layer”, the state “Ga in the third atomic layer (between the dimer rows)”, the state “Ga in the third atomic layer (under a dimer row)”, the state “Ga in the fourth atomic layer (between the dimer rows)”, the state “Ga in the fourth atomic layer (under a dimer row)”, the state “Ga in the sixth atomic layer” and the state “Ga in the ninth atomic layer”, where r²SCAN+rVV10's gap is under 0.3 eV, since exact exchange on so few k-points can open a false gap.", "HSE06-D3(BJ)'s exact exchange is on VASP's coarser grid (PRECFOCK = Fast). "], "states": {"about": "All of these are r²SCAN+rVV10's, unless a key names another method. An atom's number is its place in the cell, and a bonded neighbour is any atom within about 1.3 times the sum of the covalent radii, which at a saddle can be a mere contact. An atom's moment is that within its Voronoi cell. A slab's gap and edges are those of the whole thin slab at its k-points, surface states and underside included, so they aren't the material's own. Those points omit Γ, so they can overstate even the slab's gap, and serve only to compare states. Where a molecule has no bound empty level, its LUMO is a state of its box. The dipole is the whole cell's, and is positive where its positive end is on top. Bader's charges are left out where their basins were doubtful, and on a slab with covalent bonds between like atoms, where their signs can mislead. Hirshfeld's are on another scale, and are usually several times smaller. ", "each": [{"state": "Ga in the top atomic layer", "formula": "GaSi₂₂₃H₄₈", "forms_relaxed_by_dft": 1, "bonded_neighbours_Å": {"Ga11": "H271 1.55, Si12 2.45, Si23 2.48, Si27 2.48"}, "hirshfeld_charges_e": {"Ga11": 0.08}, "moments_muB": {"cell": 1.0, "Si27": 0.14, "Si23": 0.13, "Ga11": 0.11}, "gap_eV": {"r²SCAN+rVV10": 0.19, "HSE06-D3(BJ)": 0.41}, "band_edges_from_the_vacuum_eV": {"r²SCAN+rVV10": {"highest_filled": -5.14, "lowest_empty": -4.95}, "HSE06-D3(BJ)": {"highest_filled": -5.34, "lowest_empty": -4.93}}, "dipole_e_Å": 0.03, "positions_Å": "Ga11 8.31 7.57 24.98; Si12 10.75 7.57 24.78; Si23 7.67 5.74 23.45; Si27 7.67 9.41 23.45; H271 7.62 7.58 26.38"}, {"state": "Ga in the second atomic layer", "formula": "GaSi₂₂₃H₄₈", "forms_relaxed_by_dft": 1, "bonded_neighbours_Å": {"Ga23": "Si38 2.36, Si39 2.39, Si11 2.42, Si7 2.43"}, "hirshfeld_charges_e": {"Ga23": 0.0}, "moments_muB": {"cell": 1.0, "Si7": 0.12}, "gap_eV": {"r²SCAN+rVV10": 0.08}, "dipole_e_Å": 0.1, "positions_Å": "Si7 8.35 3.76 24.81; Si11 8.32 7.62 24.83; Ga23 7.62 5.69 23.54; Si38 5.66 5.69 22.23; Si39 9.44 5.67 21.98"}, {"state": "Ga in the third atomic layer (between the dimer rows)", "formula": "GaSi₂₂₃H₄₈", "forms_relaxed_by_dft": 1, "bonded_neighbours_Å": {"Ga38": "Si23 2.37, Si22 2.37, Si58 2.44, Si54 2.44"}, "hirshfeld_charges_e": {"Ga38": 0.01}, "moments_muB": {"cell": 1.0}, "gap_eV": {"r²SCAN+rVV10": 0.11, "HSE06-D3(BJ)": 0.27}, "band_edges_from_the_vacuum_eV": {"r²SCAN+rVV10": {"highest_filled": -5.06, "lowest_empty": -4.94}, "HSE06-D3(BJ)": {"highest_filled": -5.28, "lowest_empty": -5.02}}, "dipole_e_Å": 0.07, "positions_Å": "Si22 3.65 5.68 23.53; Si23 7.71 5.68 23.53; Ga38 5.68 5.68 22.31; Si54 5.68 3.80 20.77; Si58 5.68 7.56 20.77"}, {"state": "Ga in the third atomic layer (under a dimer row)", "formula": "GaSi₂₂₃H₄₈", "forms_relaxed_by_dft": 1, "bonded_neighbours_Å": {"Ga39": "Si24 2.38, Si23 2.38, Si55 2.38, Si59 2.39"}, "hirshfeld_charges_e": {"Ga39": 0.0}, "moments_muB": {"cell": 1.0}, "gap_eV": {"r²SCAN+rVV10": 0.12, "HSE06-D3(BJ)": 0.29}, "band_edges_from_the_vacuum_eV": {"r²SCAN+rVV10": {"highest_filled": -5.1, "lowest_empty": -4.98}, "HSE06-D3(BJ)": {"highest_filled": -5.31, "lowest_empty": -5.01}}, "dipole_e_Å": 0.01, "positions_Å": "Si23 7.64 5.69 23.54; Si24 11.29 5.68 23.54; Ga39 9.47 5.68 22.02; Si55 9.47 3.79 20.57; Si59 9.46 7.57 20.57"}, {"state": "Ga in the fourth atomic layer (between the dimer rows)", "formula": "GaSi₂₂₃H₄₈", "forms_relaxed_by_dft": 1, "bonded_neighbours_Å": {"Ga58": "Si74 2.37, Si75 2.38, Si38 2.41, Si42 2.41"}, "hirshfeld_charges_e": {"Ga58": 0.0}, "moments_muB": {"cell": 1.0}, "gap_eV": {"r²SCAN+rVV10": 0.07, "HSE06-D3(BJ)": 0.18}, "band_edges_from_the_vacuum_eV": {"HSE06-D3(BJ)": {"highest_filled": -5.18, "lowest_empty": -5.0}}, "dipole_e_Å": 0.16, "positions_Å": "Si38 5.69 5.67 22.28; Si42 5.67 9.48 22.28; Ga58 5.68 7.57 20.80; Si74 3.82 7.59 19.32; Si75 7.54 7.56 19.32"}, {"state": "Ga in the fourth atomic layer (under a dimer row)", "formula": "GaSi₂₂₃H₄₈", "forms_relaxed_by_dft": 1, "bonded_neighbours_Å": {"Ga59": "Si75 2.34, Si76 2.34, Si39 2.38, Si43 2.38"}, "hirshfeld_charges_e": {"Ga59": -0.01}, "moments_muB": {"cell": 1.0}, "gap_eV": {"r²SCAN+rVV10": 0.07, "HSE06-D3(BJ)": 0.19}, "band_edges_from_the_vacuum_eV": {"HSE06-D3(BJ)": {"highest_filled": -5.21, "lowest_empty": -5.02}}, "dipole_e_Å": 0.08, "positions_Å": "Si39 9.48 5.67 22.00; Si43 9.45 9.48 22.00; Ga59 9.46 7.57 20.58; Si75 7.49 7.59 19.33; Si76 11.43 7.56 19.32"}, {"state": "Ga in the sixth atomic layer", "formula": "GaSi₂₂₃H₄₈", "forms_relaxed_by_dft": 1, "bonded_neighbours_Å": {"Ga87": "Si71 2.36, Si102 2.37, Si103 2.37, Si75 2.38"}, "hirshfeld_charges_e": {"Ga87": -0.01}, "moments_muB": {"cell": 1.0}, "gap_eV": {"r²SCAN+rVV10": 0.07, "HSE06-D3(BJ)": 0.18}, "band_edges_from_the_vacuum_eV": {"HSE06-D3(BJ)": {"highest_filled": -5.16, "lowest_empty": -4.98}}, "dipole_e_Å": 0.2, "positions_Å": "Si71 7.52 3.77 19.37; Si75 7.49 7.59 19.37; Ga87 7.54 5.67 17.96; Si102 5.65 5.70 16.53; Si103 9.47 5.67 16.60"}, {"state": "Ga in the ninth atomic layer", "formula": "GaSi₂₂₃H₄₈", "forms_relaxed_by_dft": 1, "bonded_neighbours_Å": {"Ga139": "Si122 2.36, Si123 2.36, Si151 2.37, Si155 2.38"}, "hirshfeld_charges_e": {"Ga139": -0.01}, "moments_muB": {"cell": 1.0}, "gap_eV": {"r²SCAN+rVV10": 0.06, "HSE06-D3(BJ)": 0.18}, "band_edges_from_the_vacuum_eV": {"HSE06-D3(BJ)": {"highest_filled": -5.15, "lowest_empty": -4.97}}, "dipole_e_Å": 0.27, "positions_Å": "Si122 5.66 7.59 15.22; Si123 9.49 7.56 15.27; Ga139 7.59 7.57 13.86; Si151 7.59 5.67 12.44; Si155 7.56 9.48 12.44"}, {"state": "Ga in the top atomic layer, without that site's H", "formula": "GaSi₂₂₃H₄₇", "forms_relaxed_by_dft": 1, "bonded_neighbours_Å": {"Ga11": "Si27 2.35, Si23 2.35, Si12 2.42"}, "hirshfeld_charges_e": {"Ga11": 0.14}, "gap_eV": {"r²SCAN+rVV10": 1.26, "HSE06-D3(BJ)": 1.68}, "band_edges_from_the_vacuum_eV": {"r²SCAN+rVV10": {"highest_filled": -4.93, "lowest_empty": -3.68}, "HSE06-D3(BJ)": {"highest_filled": -5.16, "lowest_empty": -3.48}}, "dipole_e_Å": 0.31, "positions_Å": "Ga11 8.43 7.57 24.45; Si12 10.84 7.57 24.75; Si23 7.62 5.60 23.48; Si27 7.62 9.55 23.48"}, {"state": "H₂ in the gas", "formula": "H₂", "bonded_neighbours_Å": {"H1": "H2 0.74"}, "hirshfeld_charges_e": {"H1": 0.0}, "homo_lumo_gap_eV": {"r²SCAN+rVV10": 10.86, "HSE06-D3(BJ)": 11.46}}]}, "run_times": ["r²SCAN+rVV10 relaxation in VASP, with the learned potential PET-MAD choosing the steps, 9 runs (271 to 272 atoms): 3,373 to 14,356 s each on 32 vCPUs (AMD EPYC).", "r²SCAN+rVV10 single point in VASP, after a rough start in RPBE, 9 runs (271 to 272 atoms): 1,122 to 8,798 s each on 32 vCPUs (AMD EPYC, Intel Xeon).", "r²SCAN+rVV10 relaxation of a molecule in VASP, with the learned potential PET-MAD choosing the steps (2 atoms): 67 s on 8 vCPUs (AMD EPYC).", "r²SCAN+rVV10 single point of a molecule in VASP, after a rough start in RPBE (2 atoms): 107 s on 8 vCPUs (Intel Xeon).", "rev-vdW-DF2 single point in VASP, after a rough start in RPBE, 9 runs (271 to 272 atoms): 1,049 to 4,142 s each on 32 vCPUs (AMD EPYC, Intel Xeon).", "RPBE single point in VASP, after a rough start in RPBE, 9 runs (271 to 272 atoms): 678 to 3,128 s each on 32 vCPUs (AMD EPYC, Intel Xeon).", "HSE06-D3(BJ) single point in VASP, after a rough start in RPBE, 8 runs (271 to 272 atoms): 5,306 to 29,677 s each on 32 vCPUs (AMD EPYC, Intel Xeon).", "a single point in VASP, with no result as it passed its time limit, 2 runs: 54,004 s each on 32 vCPUs (AMD EPYC).", "rev-vdW-DF2 single point of a molecule in VASP, after a rough start in RPBE (2 atoms): 34 s on 8 vCPUs (AMD EPYC).", "RPBE single point of a molecule in VASP, after a rough start in RPBE (2 atoms): 19 s on 8 vCPUs (AMD EPYC).", "HSE06-D3(BJ) single point of a molecule in VASP, after a rough start in RPBE (2 atoms): 26 s on 8 vCPUs (AMD EPYC)."]}